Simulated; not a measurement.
{"subject": "A step of wet etching: the Ge–N bond of GeF₃–NHGe(OH)₃, attacked in water by HCl, with 3 further water molecules", "context": "The cluster is a free molecule that stands for one site of the oxidised surface of a nitride of Ge, with no lattice to hold it. The etchant is met in hydrochloric acid and the SC-2 clean. Clusters and etchants are crossed systematically, so this needn't be a workable etch, and one step's rate isn't a film's etch rate.", "cluster_smiles": "[OH][Ge]([OH])([OH])[NH:2][Ge:1]([F])([F])[F]", "etchant_smiles": "[ClH:3]", "numbered_atoms": "1 is the centre, 2 leaves it, and 3 or an atom like it attacks. Protons on N, O, S and halogens are free to move, so the names are of the starting forms.", "total_charge": 0, "method": {"search": "A learned potential (OrbMol-v2), with a correction for the solvent that we fitted to DFT, searched at random for the complexes, intermediates and saddles, with protons passing directly or by way of the other molecules. It kept only paths on which the named etchant breaks the named bond, though a water may bind the centre too, and which leave the cluster's other bonds whole. So an attack by another of the molecules, on another bond or on a capping group may be faster. Most of that search ran on a quicker network that we taught to copy the potential, which then refined the lowest. All structures are closed shells, so no path by way of radicals, or of the solid's own electrons and holes, was searched.", "structures_and_vibrations": "B3LYP-D4 in PySCF, in a C-PCM continuum of water with SMD's radii (but at least 2 Å for metals), then converged the lowest candidates, followed each saddle downhill to both its ends by relaxations in short steps, and gave the vibrations, by differences of its forces. Its basis is def2-SVP on H to F, and def2-TZVP on heavier atoms without the main groups' f functions, with diffuse functions on N, chalcogens and halogens. Every structure, vibration and energy here is from DFT or beyond. ", "energies": "Final energies are single points by PySCF, in the def2-TZVPD basis with density fitting, in SMD's continuum of water at 25 °C, with SMD18's radii for Br and I and at least 2 Å for each metal. Elements past Kr have def2's scalar-relativistic core potentials, and there is no other relativity, no spin–orbit coupling and no counterpoise correction. The second continuum is C-PCM, with 1.2 times the van der Waals radii (1.32 Å for H, and at least 2.4 Å for metals) and no surface tensions. The values in a vacuum are on the same structures. There most ions with two or more negative charges don't bind their last electrons, which only the basis holds in. CCSD(T) is a composite estimate of its basis limit in a vacuum, with ωB97M-V's solvation energy added: Hartree–Fock in quadruple zeta, MP2's correlation extrapolated from triple and quadruple zeta (both by PySCF), and Psi4's DLPNO-CCSD(T) less its local MP2 in triple zeta, with its normal cut-offs, but for a tight one on pairs and looser ones on triples. The bases are jun-cc-pV(n+d)Z for H, B to F and Al to Cl, cc-pwCVnZ for the d block, and aug-cc-pwCVnZ less its highest diffuse shell for the heavier p block, with core potentials from Cu on. The d block's outer cores and the heavier p block's d shells are correlated, and other cores are frozen. On 14 small reactions of ours, the local approximation was 0.014 eV (0.6% of their mean size) from canonical CCSD(T) on average, and at most 0.04 eV (3%), and bound every complex a little too weakly.", "charges_and_bond_orders": "Charges, Wiberg's bond orders (both in intrinsic atomic orbitals) and frontier levels are ωB97M-V's in SMD. Atoms are numbered by their lines in that point's own structure, and angles are in degrees.", "free_energies": "A free energy adds to each method's energy the zero-point and thermal terms of a rigid rotor and harmonic oscillator, with Grimme's free-rotor entropy for soft modes, at 1 mol/L. Each state is the lowest arrangement that was found for it, with no symmetry number or entropy of conformers, so values are for one bond. Changes of conformer and of hydrogen bonds, the moves of protons away from an intermediate's centre or within the reactants' and products' complexes, and a metal's uptake of water are all taken to be fast.", "barriers_and_rates": "The barrier is the largest rise in free energy along the path, from the separate reactants, their complex, or any intermediate that is reached before that rise's top. B3LYP-D4, with estimated thermal terms, judges which minima off the path are so reached. But where such a minimum seemed deep enough to raise the barrier, and its way in lay within about 30 kJ/mol of that top, ωB97M-V at 25 °C settles it for all methods. Every method's barrier is along the path that is lowest by ωB97M-V, which needn't be its own lowest. Rates are Eyring's, with no tunnelling or recrossing. The continuum is that of pure water at 25 °C at every temperature, which is a rough stand-in for a hot or concentrated bath, and its own entropy is counted in the energy. Bringing molecules together costs a gas's entropy here, so a barrier from the separate reactants probably grows too fast with temperature, by roughly 15 kJ/mol in 100 K, and these rates give no reliable activation energy."}, "known_errors": "These calculations missed their check against measurements, in every method. On 31 measured rates of molecules in water, ωB97M-V's barriers are 13 kJ/mol (17%) off on average, which is over a hundredfold in rate. It orders 49 of 53 clearly different pairs of molecules' rates rightly, but its differences are about as far off as the measured ones are large. Against 19 etch rates of Si, Ge and their compounds, each taken as one site's barrier, it's 27 kJ/mol (30%) off, and orders only 16 of 21 clear pairs rightly, so it doesn't predict selectivities. Its 22 activation energies are 30 kJ/mol (51%) too low on average. No molecule tested an oxidation, fluoride's attack on Si, or any bond of Si or Ge but Si–O, and nothing tested HfO₂, ZrO₂, a low-k film or any III–V compound but AlN. In our own tests, three new searches in place of the one, with an earlier and less thorough way of following them up, moved 102 barriers by 4 kJ/mol (6%) on average, 13 of them by over 10, and by at most 26. Converging and vibrating the structures again in a triple-zeta basis on every atom moved 21 smaller cases' barriers by 1.2 kJ/mol (1.4%) on average, and by at most 4. The forces leave out the grid's response. Adding it, on a finer grid, moved 34 structures' free energies by 0.3 kJ/mol on average (0.4% of a typical barrier), and by at most 3.", "separate_reactants": {"about": "The zero of every level is the cluster alone at 1 mol/L, and the etchant together with its waters at 1 mol/L, each in the continuum. That leaves out the coming together of Cl⁻ and H₃O⁺ from a dilute bath, whose free energy is +22 kJ/mol by ωB97M-V at 1 mol/L, from three waters round each.", "cluster": {"centre": "Ge6", "centre's_charge": 1.94, "centre's_neighbours": [{"atoms": "Ge6–N5", "group": "NH(Ge), which leaves", "length_ang": 1.775, "bond_order": 0.92, "charge": -1.1, "hydrogen_bonds_accepted": 0}, {"atoms": "Ge6–F7", "group": "F", "length_ang": 1.742, "bond_order": 0.66, "charge": -0.55, "hydrogen_bonds_accepted": 0, "angle_from_the_leaving_atom": 116}, {"atoms": "Ge6–F8", "group": "F", "length_ang": 1.739, "bond_order": 0.67, "charge": -0.55, "hydrogen_bonds_accepted": 0, "angle_from_the_leaving_atom": 112}, {"atoms": "Ge6–F9", "group": "F", "length_ang": 1.742, "bond_order": 0.66, "charge": -0.55, "hydrogen_bonds_accepted": 0, "angle_from_the_leaving_atom": 116}], "highest_filled_eV": -10.963, "lowest_empty_eV": 0.204, "imaginary_modes_counted_as_real_per_cm": ["19i"]}, "etchant_with_its_waters": {"molecules": "Cl⁻ + H₃O⁺ + 2 H₂O", "highest_filled_eV": -9.665}}, "mechanism": "associative: the centre takes a new group, and the bond breaks afterwards", "lowest_path_found": [{"point": "the reactants' complex", "molecules": "Ge₂H₄NO₃F₃ + Cl⁻ + H₃O⁺ + 2 H₂O", "free_energy_at_25_C_kJ_per_mol": {"ωB97M-V": 18.1, "PBE0-D3(BJ)": 13.0, "r²SCAN-D4": 14.8, "LC-ωPBE-D3(BJ)": 21.0, "ωB97M-V in C-PCM": 28.0}, "energy_without_thermal_terms_by_ωB97M-V_kJ_per_mol": -52.2, "centre": "Ge6", "centre's_charge": 1.93, "centre's_neighbours": [{"atoms": "Ge6–N5", "group": "NH(Ge), which leaves", "length_ang": 1.773, "bond_order": 0.93, "charge": -1.09, "hydrogen_bonds_accepted": 0}, {"atoms": "Ge6–F7", "group": "F", "length_ang": 1.737, "bond_order": 0.67, "charge": -0.55, "hydrogen_bonds_accepted": 0, "angle_from_the_leaving_atom": 113}, {"atoms": "Ge6–F8", "group": "F", "length_ang": 1.739, "bond_order": 0.67, "charge": -0.55, "hydrogen_bonds_accepted": 0, "angle_from_the_leaving_atom": 114}, {"atoms": "Ge6–F9", "group": "F", "length_ang": 1.753, "bond_order": 0.63, "charge": -0.54, "hydrogen_bonds_accepted": 1, "angle_from_the_leaving_atom": 117}]}, {"point": "saddle 1", "what": "Between the two ends of its descents, Ge6–Cl10 forms.", "unstable_mode_per_cm": "44i", "that_mode_mostly_changes": ["Ge6–Cl10"], "free_energy_at_25_C_kJ_per_mol": {"ωB97M-V": 16.6, "PBE0-D3(BJ)": 16.7, "r²SCAN-D4": 15.2, "LC-ωPBE-D3(BJ)": 22.4, "ωB97M-V in C-PCM": 23.4}, "energy_without_thermal_terms_by_ωB97M-V_kJ_per_mol": -49.7, "note": "By ωB97M-V, with the thermal terms, it lies under a neighbouring minimum, and so is no barrier from that side.", "centre": "Ge6", "centre's_charge": 1.89, "centre's_neighbours": [{"atoms": "Ge6–N5", "group": "NH(Ge), which leaves", "length_ang": 1.784, "bond_order": 0.91, "charge": -1.08, "hydrogen_bonds_accepted": 0}, {"atoms": "Ge6–F7", "group": "F", "length_ang": 1.75, "bond_order": 0.64, "charge": -0.56, "hydrogen_bonds_accepted": 0, "angle_from_the_leaving_atom": 108}, {"atoms": "Ge6–F8", "group": "F", "length_ang": 1.739, "bond_order": 0.67, "charge": -0.55, "hydrogen_bonds_accepted": 0, "angle_from_the_leaving_atom": 115}, {"atoms": "Ge6–F9", "group": "F", "length_ang": 1.742, "bond_order": 0.65, "charge": -0.55, "hydrogen_bonds_accepted": 0, "angle_from_the_leaving_atom": 122}, {"atoms": "Ge6–Cl10", "group": "Cl", "length_ang": 3.305, "bond_order": 0.09, "charge": -0.75, "hydrogen_bonds_accepted": 2, "angle_from_the_leaving_atom": 72}]}, {"point": "intermediate 1", "what": "an adduct", "molecules": "Ge₂H₄NO₃ClF₃⁻ + H₃O⁺ + 2 H₂O", "free_energy_at_25_C_kJ_per_mol": {"ωB97M-V": -22.1, "PBE0-D3(BJ)": -20.7, "r²SCAN-D4": -26.4, "LC-ωPBE-D3(BJ)": -19.7, "ωB97M-V in C-PCM": -16.2}, "energy_without_thermal_terms_by_ωB97M-V_kJ_per_mol": -92.6, "centre": "Ge6", "centre's_charge": 1.65, "centre's_neighbours": [{"atoms": "Ge6–N5", "group": "NH(Ge), which leaves", "length_ang": 1.843, "bond_order": 0.78, "charge": -1.07, "hydrogen_bonds_accepted": 1}, {"atoms": "Ge6–F7", "group": "F", "length_ang": 1.827, "bond_order": 0.52, "charge": -0.63, "hydrogen_bonds_accepted": 0, "angle_from_the_leaving_atom": 92}, {"atoms": "Ge6–F8", "group": "F", "length_ang": 1.777, "bond_order": 0.6, "charge": -0.58, "hydrogen_bonds_accepted": 0, "angle_from_the_leaving_atom": 121}, {"atoms": "Ge6–F9", "group": "F", "length_ang": 1.887, "bond_order": 0.44, "charge": -0.6, "hydrogen_bonds_accepted": 1, "angle_from_the_leaving_atom": 89}, {"atoms": "Ge6–Cl10", "group": "Cl", "length_ang": 2.188, "bond_order": 0.83, "charge": -0.36, "hydrogen_bonds_accepted": 0, "angle_from_the_leaving_atom": 125}]}, {"point": "saddle 2", "what": "Between the two ends of its descents, H18 moves from O12 to N5.", "unstable_mode_per_cm": "828i", "that_mode_mostly_changes": ["N5–H18", "O12–H18"], "free_energy_at_25_C_kJ_per_mol": {"ωB97M-V": -14.7, "PBE0-D3(BJ)": -14.6, "r²SCAN-D4": -22.9, "LC-ωPBE-D3(BJ)": -11.4, "ωB97M-V in C-PCM": -3.0}, "energy_without_thermal_terms_by_ωB97M-V_kJ_per_mol": -80.2, "centre": "Ge6", "centre's_charge": 1.67, "centre's_neighbours": [{"atoms": "Ge6–N5", "group": "NH(Ge), which leaves", "length_ang": 1.885, "bond_order": 0.7, "charge": -1.0, "hydrogen_bonds_accepted": 1}, {"atoms": "Ge6–F7", "group": "F", "length_ang": 1.847, "bond_order": 0.49, "charge": -0.61, "hydrogen_bonds_accepted": 0, "angle_from_the_leaving_atom": 90}, {"atoms": "Ge6–F8", "group": "F", "length_ang": 1.824, "bond_order": 0.53, "charge": -0.62, "hydrogen_bonds_accepted": 0, "angle_from_the_leaving_atom": 91}, {"atoms": "Ge6–F9", "group": "F", "length_ang": 1.787, "bond_order": 0.59, "charge": -0.56, "hydrogen_bonds_accepted": 1, "angle_from_the_leaving_atom": 115}, {"atoms": "Ge6–Cl10", "group": "Cl", "length_ang": 2.184, "bond_order": 0.85, "charge": -0.34, "hydrogen_bonds_accepted": 0, "angle_from_the_leaving_atom": 125}], "other_changing_bonds": [{"atoms": "N5–H18", "length_ang": 1.346, "bond_order": 0.38}, {"atoms": "O12–H18", "length_ang": 1.181, "bond_order": 0.46}]}, {"point": "intermediate 2", "what": "an adduct", "molecules": "Ge₂H₅NO₃ClF₃ + 3 H₂O", "free_energy_at_25_C_kJ_per_mol": {"ωB97M-V": -26.7, "PBE0-D3(BJ)": -23.9, "r²SCAN-D4": -28.7, "LC-ωPBE-D3(BJ)": -21.7, "ωB97M-V in C-PCM": -19.8}, "energy_without_thermal_terms_by_ωB97M-V_kJ_per_mol": -100.8, "centre": "Ge6", "centre's_charge": 1.69, "centre's_neighbours": [{"atoms": "Ge6–N5", "group": "NH₂(Ge), which leaves", "length_ang": 1.939, "bond_order": 0.61, "charge": -0.89, "hydrogen_bonds_accepted": 0}, {"atoms": "Ge6–F7", "group": "F", "length_ang": 1.768, "bond_order": 0.62, "charge": -0.56, "hydrogen_bonds_accepted": 0, "angle_from_the_leaving_atom": 124}, {"atoms": "Ge6–F8", "group": "F", "length_ang": 1.816, "bond_order": 0.54, "charge": -0.62, "hydrogen_bonds_accepted": 0, "angle_from_the_leaving_atom": 89}, {"atoms": "Ge6–F9", "group": "F", "length_ang": 1.839, "bond_order": 0.5, "charge": -0.59, "hydrogen_bonds_accepted": 1, "angle_from_the_leaving_atom": 88}, {"atoms": "Ge6–Cl10", "group": "Cl", "length_ang": 2.167, "bond_order": 0.87, "charge": -0.33, "hydrogen_bonds_accepted": 0, "angle_from_the_leaving_atom": 117}]}, {"point": "saddle 3", "what": "Between the two ends of its descents, Ge6–O11 forms.", "unstable_mode_per_cm": "61i", "that_mode_mostly_changes": ["Ge6–O11"], "free_energy_at_25_C_kJ_per_mol": {"ωB97M-V": -19.1, "PBE0-D3(BJ)": -12.3, "r²SCAN-D4": -20.4, "LC-ωPBE-D3(BJ)": -13.5, "ωB97M-V in C-PCM": -18.0}, "energy_without_thermal_terms_by_ωB97M-V_kJ_per_mol": -89.2, "centre": "Ge6", "centre's_charge": 1.69, "centre's_neighbours": [{"atoms": "Ge6–N5", "group": "NH₂(Ge), which leaves", "length_ang": 2.017, "bond_order": 0.52, "charge": -0.88, "hydrogen_bonds_accepted": 0}, {"atoms": "Ge6–F7", "group": "F", "length_ang": 1.795, "bond_order": 0.58, "charge": -0.59, "hydrogen_bonds_accepted": 0, "angle_from_the_leaving_atom": 167}, {"atoms": "Ge6–F8", "group": "F", "length_ang": 1.782, "bond_order": 0.59, "charge": -0.58, "hydrogen_bonds_accepted": 0, "angle_from_the_leaving_atom": 87}, {"atoms": "Ge6–F9", "group": "F", "length_ang": 1.78, "bond_order": 0.59, "charge": -0.58, "hydrogen_bonds_accepted": 0, "angle_from_the_leaving_atom": 86}, {"atoms": "Ge6–Cl10", "group": "Cl", "length_ang": 2.173, "bond_order": 0.84, "charge": -0.35, "hydrogen_bonds_accepted": 0, "angle_from_the_leaving_atom": 95}, {"atoms": "Ge6–O11", "group": "OH₂", "length_ang": 3.186, "bond_order": 0.04, "charge": -0.76, "hydrogen_bonds_accepted": 1, "angle_from_the_leaving_atom": 92}]}, {"point": "intermediate 3", "what": "an adduct", "molecules": "Ge₂H₇NO₄ClF₃ + 2 H₂O", "free_energy_at_25_C_kJ_per_mol": {"ωB97M-V": -72.3, "PBE0-D3(BJ)": -60.2, "r²SCAN-D4": -73.5, "LC-ωPBE-D3(BJ)": -65.7, "ωB97M-V in C-PCM": -70.5}, "energy_without_thermal_terms_by_ωB97M-V_kJ_per_mol": -149.0, "centre": "Ge6", "centre's_charge": 1.66, "centre's_neighbours": [{"atoms": "Ge6–N5", "group": "NH₂(Ge), which leaves", "length_ang": 2.044, "bond_order": 0.48, "charge": -0.89, "hydrogen_bonds_accepted": 0}, {"atoms": "Ge6–F7", "group": "F", "length_ang": 1.806, "bond_order": 0.55, "charge": -0.61, "hydrogen_bonds_accepted": 0, "angle_from_the_leaving_atom": 175}, {"atoms": "Ge6–F8", "group": "F", "length_ang": 1.814, "bond_order": 0.53, "charge": -0.62, "hydrogen_bonds_accepted": 0, "angle_from_the_leaving_atom": 88}, {"atoms": "Ge6–F9", "group": "F", "length_ang": 1.838, "bond_order": 0.49, "charge": -0.6, "hydrogen_bonds_accepted": 1, "angle_from_the_leaving_atom": 88}, {"atoms": "Ge6–Cl10", "group": "Cl", "length_ang": 2.265, "bond_order": 0.71, "charge": -0.45, "hydrogen_bonds_accepted": 0, "angle_from_the_leaving_atom": 91}, {"atoms": "Ge6–O11", "group": "OH₂", "length_ang": 1.983, "bond_order": 0.43, "charge": -0.69, "hydrogen_bonds_accepted": 0, "angle_from_the_leaving_atom": 88}]}, {"point": "saddle 4", "what": "Between the two ends of its descents, H19 moves from O11 to O13.", "unstable_mode_per_cm": "514i", "that_mode_mostly_changes": ["O11–H19", "O13–H19"], "free_energy_at_25_C_kJ_per_mol": {"ωB97M-V": -57.2, "PBE0-D3(BJ)": -51.8, "r²SCAN-D4": -66.6, "LC-ωPBE-D3(BJ)": -53.5, "ωB97M-V in C-PCM": -42.7}, "energy_without_thermal_terms_by_ωB97M-V_kJ_per_mol": -130.4, "note": "By ωB97M-V, with the thermal terms, it lies under a neighbouring minimum, and so is no barrier from that side.", "centre": "Ge6", "centre's_charge": 1.67, "centre's_neighbours": [{"atoms": "Ge6–N5", "group": "NH₂(Ge), which leaves", "length_ang": 2.063, "bond_order": 0.46, "charge": -0.87, "hydrogen_bonds_accepted": 0}, {"atoms": "Ge6–F7", "group": "F", "length_ang": 1.82, "bond_order": 0.53, "charge": -0.62, "hydrogen_bonds_accepted": 0, "angle_from_the_leaving_atom": 87}, {"atoms": "Ge6–F8", "group": "F", "length_ang": 1.837, "bond_order": 0.49, "charge": -0.61, "hydrogen_bonds_accepted": 1, "angle_from_the_leaving_atom": 88}, {"atoms": "Ge6–F9", "group": "F", "length_ang": 1.81, "bond_order": 0.55, "charge": -0.61, "hydrogen_bonds_accepted": 0, "angle_from_the_leaving_atom": 178}, {"atoms": "Ge6–Cl10", "group": "Cl", "length_ang": 2.296, "bond_order": 0.66, "charge": -0.48, "hydrogen_bonds_accepted": 0, "angle_from_the_leaving_atom": 89}, {"atoms": "Ge6–O11", "group": "OH", "length_ang": 1.919, "bond_order": 0.51, "charge": -0.76, "hydrogen_bonds_accepted": 1, "angle_from_the_leaving_atom": 90}], "other_changing_bonds": [{"atoms": "O11–H19", "length_ang": 1.217, "bond_order": 0.41}, {"atoms": "O13–H19", "length_ang": 1.201, "bond_order": 0.42}]}, {"point": "intermediate 4", "what": "an adduct", "molecules": "Ge₂H₆NO₄ClF₃⁻ + H₃O⁺ + H₂O", "free_energy_at_25_C_kJ_per_mol": {"ωB97M-V": -52.3, "PBE0-D3(BJ)": -47.4, "r²SCAN-D4": -61.5, "LC-ωPBE-D3(BJ)": -47.5, "ωB97M-V in C-PCM": -39.2}, "energy_without_thermal_terms_by_ωB97M-V_kJ_per_mol": -132.8, "centre": "Ge6", "centre's_charge": 1.65, "centre's_neighbours": [{"atoms": "Ge6–N5", "group": "NH₂(Ge), which leaves", "length_ang": 2.093, "bond_order": 0.43, "charge": -0.88, "hydrogen_bonds_accepted": 0}, {"atoms": "Ge6–F7", "group": "F", "length_ang": 1.827, "bond_order": 0.53, "charge": -0.62, "hydrogen_bonds_accepted": 0, "angle_from_the_leaving_atom": 84}, {"atoms": "Ge6–F8", "group": "F", "length_ang": 1.847, "bond_order": 0.48, "charge": -0.6, "hydrogen_bonds_accepted": 1, "angle_from_the_leaving_atom": 86}, {"atoms": "Ge6–F9", "group": "F", "length_ang": 1.855, "bond_order": 0.48, "charge": -0.6, "hydrogen_bonds_accepted": 1, "angle_from_the_leaving_atom": 88}, {"atoms": "Ge6–Cl10", "group": "Cl", "length_ang": 2.272, "bond_order": 0.71, "charge": -0.46, "hydrogen_bonds_accepted": 0, "angle_from_the_leaving_atom": 175}, {"atoms": "Ge6–O11", "group": "OH", "length_ang": 1.868, "bond_order": 0.58, "charge": -0.81, "hydrogen_bonds_accepted": 1, "angle_from_the_leaving_atom": 90}]}, {"point": "held point 1", "what": "No clearly lower saddle was found for this part, in which Ge6–N5 breaks. So B3LYP-D4 held that bond at a series of lengths, and relaxed each structure from its neighbour, starting from an arrangement that the learned potential had searched for. This is that scan's highest point.", "scan's_lengths_ang": [2.09, 2.13, 2.28, 2.44, 2.6, 2.77, 2.93, 3.1, 3.26, 3.42], "scan's_B3LYP-D4_energies_above_a_minimum_with_the_bond_whole_kJ_per_mol": [1.0, 1.6, 8.0, 17.8, 27.0, 34.1, 39.0, 42.1, 43.5, 43.4], "free_energy_at_25_C_kJ_per_mol": {"ωB97M-V": -20.4, "PBE0-D3(BJ)": -14.4, "r²SCAN-D4": -26.4, "LC-ωPBE-D3(BJ)": -14.2, "ωB97M-V in C-PCM": -17.2}, "energy_without_thermal_terms_by_ωB97M-V_kJ_per_mol": -91.4, "centre": "Ge6", "centre's_charge": 1.7, "centre's_neighbours": [{"atoms": "Ge6–N5", "group": "NH₂(Ge), which leaves", "length_ang": 3.258, "bond_order": 0.04, "charge": -0.97, "hydrogen_bonds_accepted": 0}, {"atoms": "Ge6–F7", "group": "F", "length_ang": 1.78, "bond_order": 0.6, "charge": -0.58, "hydrogen_bonds_accepted": 0, "angle_from_the_leaving_atom": 66}, {"atoms": "Ge6–F8", "group": "F", "length_ang": 1.853, "bond_order": 0.48, "charge": -0.58, "hydrogen_bonds_accepted": 2, "angle_from_the_leaving_atom": 86}, {"atoms": "Ge6–F9", "group": "F", "length_ang": 1.818, "bond_order": 0.54, "charge": -0.61, "hydrogen_bonds_accepted": 0, "angle_from_the_leaving_atom": 83}, {"atoms": "Ge6–Cl10", "group": "Cl", "length_ang": 2.178, "bond_order": 0.83, "charge": -0.37, "hydrogen_bonds_accepted": 0, "angle_from_the_leaving_atom": 174}, {"atoms": "Ge6–O11", "group": "OH", "length_ang": 1.808, "bond_order": 0.69, "charge": -0.81, "hydrogen_bonds_accepted": 1, "angle_from_the_leaving_atom": 75}]}, {"point": "the products' complex", "molecules": "GeHOClF₃⁻ + GeH₆NO₃⁺ + 2 H₂O", "free_energy_at_25_C_kJ_per_mol": {"ωB97M-V": -64.2, "PBE0-D3(BJ)": -59.4, "r²SCAN-D4": -67.4, "LC-ωPBE-D3(BJ)": -59.4, "ωB97M-V in C-PCM": -56.5}, "energy_without_thermal_terms_by_ωB97M-V_kJ_per_mol": -133.1, "centre": "Ge6", "centre's_charge": 1.69, "centre's_neighbours": [{"atoms": "Ge6–N5", "group": "NH₃(Ge), which leaves", "length_ang": 4.103, "bond_order": 0, "charge": -0.77, "hydrogen_bonds_accepted": 0}, {"atoms": "Ge6–F7", "group": "F", "length_ang": 1.853, "bond_order": 0.49, "charge": -0.6, "hydrogen_bonds_accepted": 1}, {"atoms": "Ge6–F8", "group": "F", "length_ang": 1.787, "bond_order": 0.58, "charge": -0.57, "hydrogen_bonds_accepted": 1}, {"atoms": "Ge6–F9", "group": "F", "length_ang": 1.832, "bond_order": 0.51, "charge": -0.59, "hydrogen_bonds_accepted": 1}, {"atoms": "Ge6–Cl10", "group": "Cl", "length_ang": 2.17, "bond_order": 0.86, "charge": -0.34, "hydrogen_bonds_accepted": 0}, {"atoms": "Ge6–O11", "group": "OH", "length_ang": 1.793, "bond_order": 0.74, "charge": -0.83, "hydrogen_bonds_accepted": 1}]}], "barrier": {"at_25_C_kJ_per_mol": {"ωB97M-V": 52.0, "PBE0-D3(BJ)": 45.8, "r²SCAN-D4": 47.1, "LC-ωPBE-D3(BJ)": 51.5, "ωB97M-V in C-PCM": 53.3}, "range_over_the_methods_kJ_per_mol": 7.5, "that_range_as_percent_of_ωB97M-V's_barrier": 14, "by_ωB97M-V_it_runs": "from intermediate 3 to held point 1", "its_parts_by_ωB97M-V_kJ_per_mol": {"energy_in_a_vacuum": 2.0, "the_continuum": 55.6, "zero_point_energy": -6.8, "thermal_enthalpy": -2.3, "minus_T_times_entropy": 3.5}, "the_same_rise_by_the_structures'_B3LYP-D4_kJ_per_mol": 45.8}, "rates": [{"celsius": 25, "barrier_by_ωB97M-V_kJ_per_mol": 52.0, "log10_of_the_rate_per_second_with_1_mol_per_L_of_etchant_with_its_parts_together": {"ωB97M-V": 3.7, "PBE0-D3(BJ)": 4.8, "r²SCAN-D4": 4.5, "LC-ωPBE-D3(BJ)": 3.8, "ωB97M-V in C-PCM": 3.4}}, {"celsius": 80, "barrier_by_ωB97M-V_kJ_per_mol": 52.8, "log10_of_the_rate_per_second_with_1_mol_per_L_of_etchant_with_its_parts_together": {"ωB97M-V": 5.1, "PBE0-D3(BJ)": 6.0, "r²SCAN-D4": 5.8, "LC-ωPBE-D3(BJ)": 5.1, "ωB97M-V in C-PCM": 4.8}}], "another_path": {"mechanism": "associative: the centre takes a new group, and the bond breaks afterwards", "points": ["the reactants' complex", {"point": "saddle 5", "what": "Between the two ends of its descents, Ge6–O11 forms.", "unstable_mode_per_cm": "61i", "that_mode_mostly_changes": ["Ge6–O11"], "free_energy_at_25_C_kJ_per_mol": {"ωB97M-V": 28.3, "PBE0-D3(BJ)": 29.8, "r²SCAN-D4": 29.2, "LC-ωPBE-D3(BJ)": 33.0, "ωB97M-V in C-PCM": 27.5}, "energy_without_thermal_terms_by_ωB97M-V_kJ_per_mol": -34.9, "centre": "Ge6", "centre's_charge": 1.91, "centre's_neighbours": [{"atoms": "Ge6–N5", "group": "NH(Ge), which leaves", "length_ang": 1.772, "bond_order": 0.93, "charge": -1.09, "hydrogen_bonds_accepted": 0}, {"atoms": "Ge6–F7", "group": "F", "length_ang": 1.749, "bond_order": 0.65, "charge": -0.56, "hydrogen_bonds_accepted": 0, "angle_from_the_leaving_atom": 111}, {"atoms": "Ge6–F8", "group": "F", "length_ang": 1.735, "bond_order": 0.67, "charge": -0.54, "hydrogen_bonds_accepted": 0, "angle_from_the_leaving_atom": 117}, {"atoms": "Ge6–F9", "group": "F", "length_ang": 1.75, "bond_order": 0.64, "charge": -0.54, "hydrogen_bonds_accepted": 1, "angle_from_the_leaving_atom": 118}, {"atoms": "Ge6–O11", "group": "OH₂", "length_ang": 3.053, "bond_order": 0.05, "charge": -0.76, "hydrogen_bonds_accepted": 1, "angle_from_the_leaving_atom": 83}]}, {"point": "intermediate 5", "what": "an adduct", "molecules": "Ge₂H₆NO₄F₃ + Cl⁻ + H₃O⁺ + H₂O", "free_energy_at_25_C_kJ_per_mol": {"ωB97M-V": -4.3, "PBE0-D3(BJ)": -2.3, "r²SCAN-D4": -8.4, "LC-ωPBE-D3(BJ)": -1.9, "ωB97M-V in C-PCM": -4.9}, "energy_without_thermal_terms_by_ωB97M-V_kJ_per_mol": -72.8, "centre": "Ge6", "centre's_charge": 1.86, "centre's_neighbours": [{"atoms": "Ge6–N5", "group": "NH(Ge), which leaves", "length_ang": 1.803, "bond_order": 0.84, "charge": -1.09, "hydrogen_bonds_accepted": 0}, {"atoms": "Ge6–F7", "group": "F", "length_ang": 1.802, "bond_order": 0.56, "charge": -0.61, "hydrogen_bonds_accepted": 0, "angle_from_the_leaving_atom": 96}, {"atoms": "Ge6–F8", "group": "F", "length_ang": 1.764, "bond_order": 0.61, "charge": -0.57, "hydrogen_bonds_accepted": 0, "angle_from_the_leaving_atom": 123}, {"atoms": "Ge6–F9", "group": "F", "length_ang": 1.769, "bond_order": 0.61, "charge": -0.58, "hydrogen_bonds_accepted": 0, "angle_from_the_leaving_atom": 123}, {"atoms": "Ge6–O11", "group": "OH₂", "length_ang": 2.023, "bond_order": 0.38, "charge": -0.67, "hydrogen_bonds_accepted": 0, "angle_from_the_leaving_atom": 89}]}, {"point": "saddle 6", "what": "Between the two ends of its descents, Ge6–Cl10 forms and Ge6–O12 breaks.", "unstable_mode_per_cm": "32i", "that_mode_mostly_changes": ["Ge6–Cl10"], "free_energy_at_25_C_kJ_per_mol": {"ωB97M-V": 18.6, "PBE0-D3(BJ)": 18.3, "r²SCAN-D4": 17.0, "LC-ωPBE-D3(BJ)": 24.0, "ωB97M-V in C-PCM": 25.9}, "energy_without_thermal_terms_by_ωB97M-V_kJ_per_mol": -50.4, "centre": "Ge6", "centre's_charge": 1.9, "centre's_neighbours": [{"atoms": "Ge6–N5", "group": "NH(Ge), which leaves", "length_ang": 1.782, "bond_order": 0.91, "charge": -1.09, "hydrogen_bonds_accepted": 0}, {"atoms": "Ge6–F7", "group": "F", "length_ang": 1.748, "bond_order": 0.65, "charge": -0.56, "hydrogen_bonds_accepted": 0, "angle_from_the_leaving_atom": 109}, {"atoms": "Ge6–F8", "group": "F", "length_ang": 1.74, "bond_order": 0.67, "charge": -0.55, "hydrogen_bonds_accepted": 0, "angle_from_the_leaving_atom": 115}, {"atoms": "Ge6–F9", "group": "F", "length_ang": 1.743, "bond_order": 0.65, "charge": -0.55, "hydrogen_bonds_accepted": 0, "angle_from_the_leaving_atom": 122}, {"atoms": "Ge6–Cl10", "group": "Cl", "length_ang": 3.377, "bond_order": 0.08, "charge": -0.75, "hydrogen_bonds_accepted": 3, "angle_from_the_leaving_atom": 70}]}, "intermediate 1", "saddle 2", "intermediate 2", "saddle 3", "intermediate 3", "saddle 4", "intermediate 4", "held point 1", "the products' complex"], "barrier_at_25_C_kJ_per_mol": {"ωB97M-V": 52.0, "PBE0-D3(BJ)": 45.8, "r²SCAN-D4": 47.1, "LC-ωPBE-D3(BJ)": 51.5, "ωB97M-V in C-PCM": 53.3}}, "net_reaction": {"about": "That bond's reaction with the neutral reagent, between separate molecules in the continuum with no explicit water, each at 1 mol/L but for water, which is pure. Against eight measured equilibria, ωB97M-V's net reactions are 28 kJ/mol (109%) too favourable for the four in which HF replaces a borate's OH, and 6 (47%) off on average for the rest.", "smiles": "Cl + [OH][Ge]([OH])([OH])[NH][Ge]([F])([F])[F] >> [F][Ge]([F])([F])[Cl] + [NH2][Ge]([OH])([OH])[OH]", "free_energy_at_25_C_kJ_per_mol": {"ωB97M-V": -16.1, "PBE0-D3(BJ)": -19.0, "r²SCAN-D4": -19.4, "LC-ωPBE-D3(BJ)": -11.1, "CCSD(T)": -13.5, "ωB97M-V in C-PCM": -14.9}, "energy_without_thermal_terms_by_ωB97M-V_kJ_per_mol": -14.5}, "other_saddles_or_held_points": {"about": "These are the structures' own B3LYP-D4 energies, with no thermal terms, above the reactants' complex. None is on the paths above.", "list": [{"between": ["an adduct", "an adduct"], "is_a_saddle": true, "energy_kJ_per_mol": -27.7, "changing_bonds_ang": ["O–H 1.17", "O–H 1.25"]}, {"between": ["intermediate 4", "an adduct"], "is_a_saddle": true, "energy_kJ_per_mol": -25.9, "changing_bonds_ang": ["Ge–Cl 3.28"]}, {"between": ["the products' complex", "intermediate 3"], "is_a_saddle": false, "energy_kJ_per_mol": -15.5, "changing_bonds_ang": ["N–Ge 3.51"]}, {"between": ["intermediate 1", "an adduct"], "is_a_saddle": true, "energy_kJ_per_mol": 1.5, "changing_bonds_ang": ["Ge–O 2.78"]}, {"between": ["intermediate 5", "an adduct"], "is_a_saddle": true, "energy_kJ_per_mol": 11.0, "changing_bonds_ang": ["Ge–Cl 2.92"]}]}, "starts_in_the_search": 9489, "doubts": ["Some of these results are doubtful; see the notes after them."], "series": ["MF₃–NHM(OH)₃, in which what changes is the element M", "GeF₃–NHGe(OH)₃ with each etchant"], "structures_ang": {"the separate cluster": ["O 1.039 1.197 2.059", "Ge 0.008 0.064 1.167", "O 0.820 -1.444 0.696", "O -1.320 -0.127 2.325", "N -0.553 0.661 -0.472", "Ge -0.127 0.010 -2.067", "F 1.577 -0.070 -2.419", "F -0.810 0.944 -3.364", "F -0.643 -1.625 -2.378", "H 1.825 1.457 1.552", "H 1.351 -1.845 1.404", "H -2.018 -0.716 1.994", "H -1.149 1.492 -0.496"], "the reactants' complex": ["O 0.458 1.915 -0.703", "Ge 0.237 1.504 1.040", "O -0.342 2.906 1.950", "O 1.732 0.905 1.757", "N -1.075 0.231 1.084", "Ge -2.719 0.331 0.426", "F -3.319 1.957 0.315", "F -3.913 -0.548 1.335", "F -2.966 -0.301 -1.190", "Cl -0.031 -2.885 1.023", "O 2.438 -1.247 0.183", "O -0.650 -1.921 -1.887", "O 1.272 -0.273 -1.909", "H 1.033 2.685 -0.853", "H 0.230 3.685 1.856", "H 2.107 0.148 1.243", "H -0.733 -0.746 1.175", "H 1.755 -1.900 0.492", "H 1.841 -0.661 -1.157", "H 3.286 -1.717 0.158", "H -1.507 -1.461 -1.839", "H -0.525 -2.314 -0.986", "H 0.446 -0.909 -1.960", "H 0.948 0.615 -1.553"], "saddle 1": ["O 0.416 1.896 -0.723", "Ge 0.207 1.760 1.064", "O -0.271 3.316 1.752", "O 1.678 1.171 1.847", "N -1.132 0.544 1.337", "Ge -2.594 0.278 0.350", "F -3.404 1.815 0.139", "F -3.813 -0.717 1.091", "F -2.515 -0.255 -1.307", "Cl -1.009 -2.610 0.622", "O 1.880 -1.368 0.711", "O -0.222 -2.017 -2.346", "O 1.517 -0.317 -1.624", "H 0.898 2.694 -1.001", "H 0.343 4.037 1.536", "H 1.877 0.253 1.542", "H -0.771 -0.362 1.659", "H 1.022 -1.856 0.790", "H 1.781 -0.727 -0.728", "H 2.582 -2.024 0.851", "H 0.208 -2.803 -2.719", "H -0.551 -2.295 -1.454", "H 0.801 -0.971 -1.998", "H 1.070 0.559 -1.390"], "intermediate 1": ["O 1.913 -0.760 0.652", "Ge 1.753 0.074 -0.933", "O 2.421 1.714 -0.811", "O 2.854 -0.673 -2.109", "N 0.005 -0.065 -1.465", "Ge -1.234 1.271 -1.189", "F -2.279 0.680 -2.566", "F -2.596 1.021 -0.074", "F -0.240 1.823 0.317", "Cl -1.123 3.295 -2.011", "O -1.289 -2.260 -0.050", "O -0.113 -1.472 2.075", "O -0.967 0.839 2.734", "H 2.782 -0.636 1.070", "H 1.816 2.285 -0.307", "H 2.669 -1.616 -2.246", "H -0.066 -0.448 -2.412", "H -1.925 0.904 2.870", "H -0.874 -1.564 -0.615", "H -2.244 -2.104 -0.112", "H -0.695 -1.831 1.307", "H 0.745 -1.205 1.599", "H -0.787 1.306 1.887", "H -0.526 -0.580 2.390"], "saddle 2": ["O 1.661 -0.416 1.136", "Ge 1.551 -0.202 -0.618", "O 2.184 1.385 -1.083", "O 2.625 -1.309 -1.489", "N -0.259 -0.278 -1.142", "Ge -1.158 -1.934 -1.119", "F 0.327 -2.734 -0.368", "F -2.682 -1.161 -1.759", "F -2.026 -2.310 0.397", "Cl -1.153 -3.397 -2.740", "O 0.598 3.153 0.422", "O -1.361 1.319 0.473", "O -0.870 -0.554 2.303", "H 0.784 -0.501 1.582", "H 1.707 2.097 -0.597", "H 2.325 -2.227 -1.376", "H -0.378 0.165 -2.062", "H -0.894 0.574 -0.316", "H 1.001 3.358 1.282", "H 0.365 4.015 0.039", "H -1.280 0.791 1.314", "H -0.698 2.065 0.535", "H -1.010 -0.593 3.262", "H -1.360 -1.308 1.923"], "intermediate 2": ["O -0.182 -1.148 1.939", "Ge -1.113 0.204 1.311", "O -0.440 1.801 1.610", "O -2.784 0.116 1.858", "N -1.308 0.002 -0.604", "Ge -1.128 -1.734 -1.448", "F -0.740 -3.226 -0.583", "F -2.887 -2.033 -1.110", "F 0.680 -1.425 -1.582", "Cl -1.372 -1.822 -3.600", "O 2.041 1.740 0.518", "O 0.487 1.794 -1.765", "O 2.190 -0.985 0.629", "H 0.744 -1.156 1.579", "H 0.499 1.868 1.289", "H -2.875 0.180 2.824", "H -2.250 0.351 -0.833", "H 2.282 0.786 0.601", "H 2.821 2.252 0.781", "H 1.123 1.898 -1.020", "H 0.075 2.665 -1.868", "H -0.627 0.673 -1.061", "H 1.807 -1.244 -0.236", "H 2.957 -1.560 0.772"], "saddle 3": ["O 1.132 -2.336 -2.085", "Ge 0.186 -1.246 -1.065", "O 0.143 -1.909 0.574", "O -1.411 -1.012 -1.738", "N 1.147 0.421 -0.922", "Ge 0.263 2.165 -0.430", "F -0.858 3.492 0.025", "F -0.507 2.106 -2.036", "F 0.066 1.477 1.200", "Cl 2.080 3.353 -0.523", "O -2.570 0.741 -0.121", "O 2.414 -0.773 1.531", "O -2.112 -0.959 1.970", "H 1.086 -2.109 -3.029", "H 0.954 -1.625 1.071", "H -1.932 -0.344 -1.201", "H 1.632 0.571 -1.816", "H -1.296 -1.331 1.565", "H -2.521 0.207 0.711", "H -3.507 0.956 -0.248", "H 1.880 0.244 -0.212", "H 3.207 -1.318 1.655", "H 2.336 -0.249 2.344", "H -1.811 -0.524 2.782"], "intermediate 3": ["O 1.768 -2.120 -1.295", "Ge 0.615 -1.843 0.021", "O 1.235 -1.084 1.477", "O 0.074 -3.418 0.615", "N -0.882 -0.862 -0.649", "Ge -0.568 0.905 -1.628", "F -0.254 2.527 -2.356", "F -2.351 1.216 -1.503", "F 1.239 0.591 -1.502", "Cl -0.719 -0.121 -3.641", "O -0.417 1.769 0.150", "O -1.996 0.467 1.807", "O 1.983 1.556 1.257", "H 1.956 -1.274 -1.741", "H 1.538 -0.150 1.369", "H -0.215 -4.016 -0.093", "H -1.505 -0.667 0.152", "H 2.145 2.031 2.088", "H 0.508 1.759 0.535", "H -1.021 1.376 0.850", "H -1.414 -1.476 -1.278", "H -2.862 0.856 2.007", "H -1.609 0.235 2.666", "H 2.750 1.743 0.692"], "saddle 4": ["O -1.542 -1.866 -2.038", "Ge -1.239 -0.424 -1.067", "O -1.585 1.120 -1.877", "O -2.105 -0.383 0.484", "N 0.640 -0.368 -0.873", "Ge 1.558 -1.560 0.538", "F 1.606 -2.860 -0.735", "F -0.113 -2.132 1.041", "F 2.326 -2.652 1.761", "Cl 3.586 -0.711 -0.125", "O 1.367 -0.166 1.843", "O -0.253 3.020 -0.249", "O -0.450 1.429 1.850", "H -2.478 -2.128 -2.052", "H -2.530 1.284 -2.031", "H -1.809 -1.146 1.019", "H 1.060 -0.610 -1.779", "H 0.907 0.608 -0.691", "H 0.462 0.648 1.841", "H 2.203 0.301 2.005", "H -0.718 2.485 -0.929", "H 0.646 3.143 -0.593", "H -0.311 2.075 1.087", "H -1.228 0.894 1.570"], "intermediate 4": ["O 2.426 0.374 -1.658", "Ge 1.892 0.805 -0.039", "O 0.850 2.255 0.003", "O 3.367 1.054 0.905", "N 0.787 -0.535 0.704", "Ge -0.256 -1.936 -0.448", "F 0.534 -3.155 0.659", "F -1.630 -1.732 0.769", "F 1.213 -2.020 -1.578", "Cl -1.342 -3.581 -1.578", "O -0.996 -0.557 -1.469", "O -1.663 1.624 -0.456", "O -2.536 0.625 1.738", "H 2.078 -0.519 -1.884", "H 1.255 3.054 -0.374", "H 3.195 1.452 1.776", "H 1.356 -1.095 1.350", "H -0.768 2.029 -0.256", "H -2.066 1.334 0.442", "H -2.315 -0.301 1.494", "H 0.087 -0.066 1.294", "H -1.414 0.715 -0.931", "H -0.556 -0.469 -2.329", "H -3.497 0.643 1.865"], "held point 1": ["O 0.881 0.929 1.863", "Ge -0.673 0.090 2.023", "O -1.966 0.916 1.063", "O -1.005 0.350 3.755", "N -0.622 -1.573 1.303", "Ge 1.524 -1.528 -1.149", "F 2.243 -1.924 0.430", "F 1.800 0.246 -0.689", "F 1.026 -3.269 -1.306", "Cl 3.119 -1.575 -2.631", "O -0.047 -1.008 -1.880", "O -1.337 1.162 -1.432", "O 0.742 2.655 -1.491", "H 1.289 0.746 0.992", "H -2.275 1.745 1.466", "H -1.816 -0.100 4.045", "H -0.001 -2.215 1.797", "H -0.869 0.271 -1.617", "H -0.580 1.855 -1.486", "H 0.984 2.983 -2.372", "H -1.544 -2.001 1.200", "H -1.636 1.119 -0.459", "H -0.588 -1.781 -2.112", "H 1.349 1.909 -1.312"], "the products' complex": ["O 2.654 -1.365 -2.182", "Ge 1.627 -1.022 -0.798", "O 1.792 0.650 -0.271", "O 1.821 -2.236 0.465", "N -0.143 -1.207 -1.520", "Ge -0.889 -0.205 2.388", "F 0.071 -1.781 2.560", "F -1.653 -0.934 0.946", "F -1.818 1.326 2.000", "Cl -1.941 -0.521 4.260", "O 0.635 0.732 2.276", "O -0.883 1.222 -2.589", "O -1.225 2.706 -0.319", "H 3.597 -1.205 -2.011", "H 1.367 0.797 0.609", "H 1.226 -2.089 1.235", "H -0.214 -1.997 -2.174", "H -1.720 1.217 -3.077", "H -0.440 -0.317 -2.013", "H -1.464 2.213 0.493", "H -0.812 -1.361 -0.749", "H -1.057 1.764 -1.777", "H 1.372 0.220 2.650", "H -1.902 3.395 -0.403"], "saddle 5": ["O -0.847 -0.862 -2.008", "Ge -1.780 0.151 -0.849", "O -3.021 1.070 -1.717", "O -2.545 -0.818 0.410", "N -0.541 1.316 -0.193", "Ge -0.115 1.764 1.468", "F 0.193 3.482 1.585", "F -1.329 1.504 2.680", "F 1.394 1.166 2.122", "Cl 2.000 2.115 -2.072", "O -0.400 -1.234 1.966", "O 1.714 -0.799 -1.759", "O 2.126 -1.283 0.742", "H -1.343 -1.597 -2.407", "H -3.647 0.506 -2.202", "H -1.847 -1.114 1.052", "H 2.855 -1.894 0.939", "H 2.342 -0.452 1.204", "H 0.467 -1.468 1.573", "H -0.349 -1.486 2.900", "H 0.166 1.653 -0.874", "H 1.885 0.205 -1.893", "H 0.712 -0.921 -1.891", "H 1.913 -1.007 -0.777"], "intermediate 5": ["O -0.543 -1.843 -0.629", "Ge 0.933 -0.957 -1.097", "O 1.882 -1.867 -2.293", "O 0.183 0.484 -1.855", "N 2.132 -0.632 0.220", "Ge 1.973 0.244 1.789", "F 3.687 0.031 2.303", "F 2.090 2.000 1.912", "F 1.381 -0.530 3.265", "Cl -1.395 3.204 1.288", "O 0.023 0.575 1.363", "O -2.905 -0.646 -0.026", "O -2.066 1.493 -1.059", "H -0.348 -2.669 -0.156", "H 1.349 -2.157 -3.052", "H 0.834 1.139 -2.160", "H -1.877 2.133 -0.295", "H -1.166 1.159 -1.396", "H -0.372 1.506 1.411", "H -0.615 -0.033 1.777", "H 3.062 -1.015 0.047", "H -2.097 -1.184 -0.218", "H -3.634 -1.078 -0.498", "H -2.510 0.644 -0.640"], "saddle 6": ["O 0.295 2.021 -0.650", "Ge 0.347 1.696 1.116", "O 0.006 3.255 1.875", "O 1.917 1.089 1.651", "N -0.902 0.388 1.430", "Ge -2.513 0.192 0.694", "F -3.364 1.718 0.761", "F -3.576 -0.903 1.529", "F -2.710 -0.210 -0.991", "Cl -0.805 -2.714 0.489", "O 2.009 -1.337 0.287", "O -0.518 -1.770 -2.476", "O 1.287 -0.099 -1.868", "H 0.726 2.854 -0.910", "H 0.009 3.211 2.846", "H 2.079 0.193 1.269", "H -0.476 -0.536 1.571", "H 1.191 -1.876 0.437", "H 1.685 -0.574 -1.057", "H 2.750 -1.963 0.268", "H -0.142 -2.499 -2.996", "H -0.697 -2.152 -1.579", "H 0.528 -0.735 -2.188", "H 0.872 0.747 -1.508"]}, "notes_on_the_results": {"doubts": ["The highest point of the climb is held point 1, and no saddle, so the barrier is only a rough one."]}, "run_times": ["search by a learned potential (OrbMol-v2) plus a model of solvation (24 atoms): 821 s on 32 vCPUs (AMD EPYC).", "convergence of saddles, with the descents to their ends, by B3LYP-D4 in C-PCM water, in PySCF, 13 runs (24 atoms): 441 to 1,926 s each on 16 vCPUs (AMD EPYC, Intel Xeon).", "relaxation of the lowest candidates by B3LYP-D4 in C-PCM water, in PySCF, 7 runs (24 atoms): 453 to 798 s each on 16 vCPUs (AMD EPYC, Intel Xeon).", "vibrations by B3LYP-D4 in C-PCM water, in PySCF, 15 runs (24 atoms): 534 to 861 s each on 32 vCPUs (AMD EPYC, Intel Xeon).", "def2-TZVPD single points in PySCF, in four functionals in SMD water, and in ωB97M-V also in C-PCM and a vacuum, 16 runs (24 atoms): 516 to 954 s each on 8 vCPUs (AMD EPYC, Intel Xeon).", "search by a learned potential (OrbMol-v2) plus a model of solvation, 6 runs (11 to 24 atoms): 117 to 826 s each on 16 vCPUs (AMD EPYC, Intel Xeon).", "relaxed scan of a bond by B3LYP-D4 in C-PCM water, in PySCF (24 atoms): 642 s on 16 vCPUs (AMD EPYC).", "relaxation of the lowest candidates by B3LYP-D4 in C-PCM water, in PySCF (13 atoms): 312 s on 8 vCPUs (Intel Xeon).", "vibrations by B3LYP-D4 in C-PCM water, in PySCF (13 atoms): 215 s on 16 vCPUs (Intel Xeon).", "relaxation of the lowest candidates by B3LYP-D4 in C-PCM water, in PySCF, 4 runs (2 to 11 atoms): 16 to 324 s each on 4 vCPUs (AMD EPYC).", "vibrations by B3LYP-D4 in C-PCM water, in PySCF, 4 runs (2 to 11 atoms): 7 to 170 s each on 4 vCPUs (AMD EPYC).", "search by a learned potential (OrbMol-v2) plus a model of solvation, 3 runs (2 to 10 atoms): 9 to 231 s each on 4 vCPUs (AMD EPYC).", "def2-TZVPD single points in PySCF, in four functionals in SMD water, and in ωB97M-V also in C-PCM and a vacuum, 5 runs (2 to 13 atoms): 9 to 296 s each on 4 vCPUs (AMD EPYC, Intel Xeon)."]}